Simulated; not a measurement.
{"formula": "Sc3Pt2AuIn3", "space_group": "P-62m", "property": "Mössbauer parameters", "of": {"nucleus": "197Au"}, "method": {"name": "r²SCAN", "program": "dft", "known_error": "Those of linear gold(I) were 11 to 38% too small, and those of square-planar gold(III) up to 1.9 mm/s off, most of all where the measured one is near zero."}, "notes": ["Spin–orbit coupling is left out, which can move the gradients at and beside Pt, Au and In. In our tests it moved some heavy elements' by next to nothing, and Bi's in Bi₂Se₃ by over half.", "The line was fitted to shifts from −1.47 to +2.45 mm/s, so one outside that range may be further off."], "structure": {"cell": {"a": 7.681, "c": 3.451}, "sites": [["Sc", "3f", 0.3973, 0, 0], ["Pt", "2d", "1/3", "2/3", 0.5], ["Au", "1a", 0, 0, 0], ["In", "3g", 0.7183, 0, 0.5]], "relaxed_in": "r²SCAN", "starting_structure": "a calculated one from the Open Quantum Materials Database"}, "values": {"sites": {"Au": {"isomer_shift_mm_per_s": null, "quadrupole_splitting_mm_per_s": 2.44, "Vzz_1e21_V_per_m2": 23.0, "asymmetry": 0, "Vzz_axis": "along c"}}}, "ground_state": {"method": "r²SCAN", "program": "dft", "energy_above_hull_meV_per_atom": 2, "magnetic_order": "none"}, "notes_on_the_results": {"notes": ["The parameters are for atoms at rest. Velocities are for the γ ray of 77.3 keV. The splitting has the sign of eQVzz, for the ground level's tabulated quadrupole moment Q of +547 mb (Stone, IAEA, INDC(NDS)-0833, 2021).", "At Au the isomer shift comes out as +4.35 mm/s.", "At Au, a coarser mesh of k-points changes the quadrupole splitting by 0.16 mm/s.", "By Löwdin's projections in the DFT code, Au's d orbitals hold 9.58 electrons, and dxy + dx²−y² − (dxz + dyz)/2 − dz² is −0.01, with z along the axis of Vzz. These counts move charge from anions to cations, so they compare only between sites with like neighbours, and to about 0.03 electron. A positive imbalance makes Vzz more positive, but uneven p orbitals, which aren't counted, often outweigh it.", "The isomer shift is against a source in Pt, from the density at the nucleus by a straight line that is fitted to the measured shifts of 12 sites. It misses those by nearly a fifth of their range, so the shift isn't given as a value."]}, "run_times": {"this_property": ["r²SCAN single point with electric field gradients (9 atoms, 2,904 k-points): 4.4 min on 4 vCPUs (Intel Xeon).", "r²SCAN single point with electric field gradients on a coarser k-mesh as a check (9 atoms, 1,458 k-points): 57 s on 4 vCPUs (Intel Xeon).", "r²SCAN single point (9 atoms, 686 k-points): 43 s on 4 vCPUs (AMD EPYC).", "Together these used 24 vCPU-minutes."]}}